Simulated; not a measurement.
{"formula": "Li4(OH)3Br", "space_group": "P2_1/m", "property": "orbital make-up of the electronic states", "method": {"name": "r²SCAN, with Löwdin's projections of the states", "program": "our DFT code", "known_error": "In our tests on 61 crystals, our DFT code and VASP agreed within 0.05 eV on a centre and 1 point on a share nine times in ten, but another choice of orbitals often changes a share by 10 to 60% of itself, and typically moves a centre by 0.1 eV, or by 0.3 for an early metal's d and 0.7 for a metal's p."}, "notes": ["Our DFT code projects the states on free atoms' orbitals, made orthogonal by Löwdin's method, and our own script averages over energy, so counts and shares are approximate.", "A shell's centre is the mean energy of the middle 80% of its filled states, over all its element's atoms, and its marks are the means around their 10% and 90% points. Its count includes its share of the bonds, so a formally empty shell has one too.", "What a shell has below the lowest energy that is counted, as in the 2s bands of N, O and F, is left out, so its count can be short.", "Energies are from the valence-band top, and states are counted down to −12 eV. A shell may have gaps between its marks, so its centre is a mean and needn't be a level. Weight in a distant band can pull a mark far out, and the centre too.", "The shares of the highest filled and the lowest empty state are means over any states that are degenerate with them. Those within 0.3 eV can differ, since a flatter band nearby can outweigh that state.", "These states are calculated without spin–orbit coupling, which would split Br 4p.", "The remaining notes are on the crystal's structure and ground state.", "The gap in r²SCAN is typically 20 to 30% too narrow, by our tests."], "caution": "Some of these results are doubtful; see the notes after them.", "values": {"filled_shells": {"O 2p": {"electrons_per_atom": 5.3, "centre_eV": -1.59, "lower_mark_eV": -4.5, "upper_mark_eV": -0.2}, "H 1s": {"electrons_per_atom": 0.3, "centre_eV": -4.32, "lower_mark_eV": -4.8, "upper_mark_eV": -4.0}, "Br 4p": {"electrons_per_atom": 5.7, "centre_eV": -0.82, "lower_mark_eV": -1.6, "upper_mark_eV": -0.2}}, "shares_within_0.3_eV_of_the_valence_band_top_percent": {"O 2p": 76, "Br 4p": 23, "the rest": 2}, "shares_within_0.3_eV_of_the_conduction_band_bottom_percent": {"H 1s": 9, "O 2p": 3, "Br 4p": 1, "the rest": 86}, "shares_of_the_highest_filled_state_percent": {"O 2p": 83, "Br 4p": 16, "the rest": 1}, "shares_of_the_lowest_empty_state_percent": {"H 1s": 9, "O 2p": 2, "the rest": 89}}, "structure": {"cell": {"a": 5.385, "b": 7.536, "c": 6.489, "beta": 93.14}, "sites": [["Li", "2e", 0.0732, 0.25, 0.4226], ["Li", "2e", 0.4007, 0.25, 0.19], ["Li", "4f", 0.3503, 0.5216, 0.6339], ["O", "2e", 0.7543, 0.25, 0.2669], ["O", "4f", 0.2896, 0.0552, 0.3539], ["H", "2e", 0.8351, 0.25, 0.1378], ["H", "4f", 0.1948, 0.5301, 0.272], ["Br", "2e", 0.1704, 0.25, 0.8339]], "relaxed_in": "r²SCAN", "starting_structure": "a measured one from the Crystallography Open Database"}, "ground_state": {"method": "r²SCAN", "program": "our DFT code", "energy_above_hull_meV_per_atom": 0, "magnetic_order": "none"}, "notes_on_the_results": {"notes": ["The rest of the states lies in shells that aren't named, such as most elements' outer s, or in no orbital, as between the atoms. At the conduction-band bottom it is so large that the named shells are a poor description. Most metals' empty p shells aren't projected on, so their neighbours' counts and shares take in part of that weight."]}, "run_times": {"this_property": ["Our DFT code, r²SCAN single point with density of states (22 atoms, 80 k-points, 792-point k-mesh for the density of states): 19 s on 16 vCPUs (AMD EPYC)."]}}